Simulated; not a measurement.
{"formula": "CaGaNbO5", "space_group": "C2/c", "property": "elastic stiffness", "method": {"name": "r²SCAN, from the stresses under small strains with the atoms relaxed, at 0 K", "program": "dft", "known_error": "In our tests of r²SCAN on semiconductors and insulators without moments, the bulk modulus was typically 6% from the measured one (167 crystals), and the shear modulus 4%, mostly too high (57)."}, "notes": ["The remaining notes are on the crystal's structure and ground state.", "In a wide-gap oxide of Ti, V, Nb, Ta, Mo or W, the gap in r²SCAN is typically 0 to 15% below the measured edge of absorption, by our tests."], "caution": "Some of these results are doubtful; see the notes after them.", "structure": {"cell": {"a": 6.75, "b": 9.074, "c": 7.417, "beta": 114.17}, "sites": [["Ca", "4e", 0, 0.3299, 0.25], ["Ga", "4e", 0, 0.6841, 0.25], ["Nb", "4a", 0, 0, 0], ["O", "4e", 0, 0.0715, 0.25], ["O", "8f", 0.1066, 0.2025, 0.6058], ["O", "8f", 0.1934, 0.4464, 0.9195]], "relaxed_in": "r²SCAN", "starting_structure": "a calculated one from the Alexandria database"}, "values": {"bulk_modulus_GPa": null, "shear_modulus_GPa": null, "young_modulus_GPa": null, "poisson_ratio": null, "elastically_stable": null, "elastic_constants_GPa": null, "density_g_per_cm3": 4.53}, "ground_state": {"method": "r²SCAN", "program": "dft", "energy_above_hull_meV_per_atom": 29, "magnetic_order": "none"}, "notes_on_the_results": {"notes": ["A strain of about 1% moves atoms by up to 0.17 Å, too far for the stresses to be taken as linear in it, so there are no reliable elastic constants. The crystal is very soft along that motion, or unstable. Atoms of the site Ca move furthest, one of them roughly along c, under the strain ε₅ = −1.5%, ε₆ = +1.5% (x along a and y in the plane of a and b).", "A linear fit to the stresses all the same gives, in GPa, C₁₁ = 141, C₁₂ = 76.0, C₁₃ = 61.7, C₂₂ = 251, C₂₃ = 81.8, C₃₃ = 224, C₄₄ = 29.3, C₅₅ = 89.3, C₆₆ = −24.7, C₁₅ = 45.5, C₂₅ = 9.7, C₃₅ = −14.1, C₄₆ = 38.1 (atoms relaxed under strains of about 1%, x along a and y in the plane of a and b). By those the crystal would be mechanically unstable, but such a fit can't show that it is. These numbers may be far off, and don't count as results."]}, "run_times": {"this_property": ["r²SCAN relaxation in a fixed cell for the elastic constants, 8 runs (16 atoms, 100 k-points): from 13 s (5 steps) to 29 s (7 steps) on 16 vCPUs (AMD EPYC), summing to 2.7 min."]}}